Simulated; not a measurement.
{"formula": "BaSr2In9", "space_group": "R-3m", "property": "plasma frequency and Fermi velocity", "method": {"name": "r²SCAN", "program": "The DFT code and BoltzTraP2 26.3.1", "known_error": "In our tests on 28 metals, its plasma frequencies missed the measured ones by 13% in the median and were mostly too high, most of all in the magnets Fe and FeSn, at 1.7 and 2.6 times the measured."}, "notes": ["BoltzTraP2 interpolated the bands from 1248 irreducible k-points. The sums over the Fermi surface are at 300 K, without spin–orbit coupling. The plasma frequency is Drude's, unscreened. All electrons are taken to have one mean free path λ, which isn't calculated. Correlations that make electrons heavier are left out."], "structure": {"cell": {"a": 6.397, "c": 29.801}, "sites": [["Ba", "3a", 0, 0, 0], ["Sr", "6c", 0, 0, 0.1409], ["In", "3b", 0, 0, 0.5], ["In", "6c", 0, 0, 0.3377], ["In", "18h", 0.1611, 0.8389, 0.2488]], "relaxed_in": "r²SCAN", "starting_structure": "a calculated one from the Alexandria database"}, "values": {"plasma_frequency_eV": 4.44, "rms_fermi_velocity_1e5_m_per_s": 6.58, "resistivity_times_mean_free_path_1e-16_ohm_m2": 17.5, "lowest_plasma_frequency_eV": 4.43, "highest_plasma_frequency_eV": 4.47, "resistivity_times_mean_free_path_along_best_axis_1e-16_ohm_m2": 17.0, "resistivity_times_mean_free_path_along_worst_axis_1e-16_ohm_m2": 18.5}, "ground_state": {"method": "r²SCAN", "program": "dft", "energy_above_hull_meV_per_atom": 102, "magnetic_order": "none"}, "notes_on_the_results": {"notes": ["The plasma frequency is 4.43 eV in the ab plane and 4.47 along c, with a root mean square of 4.44. On their own k-mesh, these sums have 0.51 states per eV and atom at the Fermi level.", "The resistivity times λ is 17.0 × 10⁻¹⁶ Ω m² in the ab plane and 18.5 along c, with a harmonic mean of 17.5."]}, "run_times": {"this_property": ["r²SCAN single point with band energies, 9 runs (12 atoms, 196 k-points): from 9 s (bands at 32 k-points) to 82 s (bands at 320 k-points) on 16 vCPUs, summing to 4.9 min.", "BoltzTraP2, band interpolation and Boltzmann transport, 5 runs (12 atoms, 7 bands): from 5 s (32 irreducible k-points) to 13 s (1,248 irreducible k-points) on 4 vCPUs (AMD EPYC), summing to 38 s.", "Together these used 81 vCPU-minutes."]}}